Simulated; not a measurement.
{"material": "amorphous SiO₂/largely crystalline HfO₂ with an oxide layer of 75% Rb and 25% Nb", "family": "dipole layers between amorphous silica and largely crystalline hafnia", "design": {"dopant": "Nb", "codopant": "Rb", "share": 75}, "added_cations_1e14_per_cm2": {"Nb": 1.81, "Rb": 5.44}, "method": "Learned potentials made this structure. NEP89 quenched the two films, and PET-MAD relaxed them, and then, with every mass set to 25 u, melted the middle of the stack at 5000 K, held it at 3200 K for 4.5 ps, cooled it to 1400 K in 9 ps and then to 100 K, and relaxed it. r²SCAN at 500 eV (PAW, Γ point, dipole correction) then relaxed it for up to 12 steps, towards 0.12 eV/Å. Atoms tagged 0 stayed where the potentials put them, and those tagged 2 moved as one body. The undoped stacks' and crystalline oxides' values were calculated beforehand in the DFT code, with the same PAW files. A threshold shift is the vacuum step of a blank, which is the same stack with a layer of HfO₂, less this stack's.", "check_against_measurements": "This method missed its check: for six elements, differences between mean shifts were 0.32 V off, where 0.25 was allowed and predicting no change gives 0.44. That supports a large change's direction, and not its size. The other quantities are unchecked. No measured shift was compared for Nb. No measured shift was compared for Rb.", "limits": "There is no silicon channel, gate metal or fixed charge, and the layer was put at the interface by hand. The potentials have no explicit long-range electrostatics. PET-MAD's energies favour large dipoles more than r²SCAN's do, so it probably exaggerates differences between layers. The slab's free faces can set its gap. The melt's height is fixed by an assumed volume for each oxide, which the added thickness mostly repeats.", "note": "This is one small glass. Its step scatters from glass to glass by 0.6 to 1.2 V, depending on the layer, so only the mean of many is a prediction. A state's shares are as the DFT code divides it among the atoms, and another division would give other shares.", "zero_of_the_shifts": "The blank only adds HfO₂ to HfO₂, which should shift nothing, yet its vacuum step lies 0.26 ± 0.05 V from that of the stack with no layer, for an unknown cause. So the zero of these shifts is unsure by about that much, and those from the blank were mostly more negative than the measured ones.", "threshold_shift_of_all_cells_V": {"mean": -1.664, "standard_error": 0.115, "cells": 126, "mean_from_the_stack_with_no_layer": -1.396}, "r2SCAN": {"vacuum_step_hafnia_less_silica_eV": -1.185, "slab_gap_eV": 2.929, "highest_filled_state_shares": {"O": 0.95, "Si": 0.05, "Hf": 0.0, "Rb": 0.0, "Nb": 0.0}, "lowest_empty_state_shares": {"O": 0.33, "Si": 0.0, "Hf": 0.05, "Rb": 0.01, "Nb": 0.61}, "threshold_shift_V": -0.104, "largest_force_left_eV_per_angstrom": 0.066, "dopants": {"Nb": {"effective_coordination_number": 4.31, "oxygen_bond_angstrom": 1.9, "share_of_its_oxygens_on_Si": 0.0, "share_of_its_oxygens_on_Hf": 0.62}, "Rb": {"effective_coordination_number": 5.17, "oxygen_bond_angstrom": 2.91, "share_of_its_oxygens_on_Si": 0.48, "share_of_its_oxygens_on_Hf": 0.41}}, "Si_O_Si_bridges": 47, "oxygens_on_one_Si": 2, "O_O_bonds": 0}, "structure_from_the_learned_potentials": {"cell_angstrom": [10.5, 10.5, 29.0], "elements": "O O O Si O Si Si Si Si O O O Si O O Si O O Si O Si O O Si O Si O Si O Si O O O O O Si O O Si O Si O O O O O O Si O O O O O O O Si O Si Si Si Si O Si O O O O O Si O O O O Hf O Hf Hf O O O O O O O O O Hf Hf O O O Hf O Hf O O O O Hf O Hf O O O Hf O Hf Hf O O O O Hf Hf Hf O Hf Hf O Hf O O O Hf Hf Hf O O O Hf O Hf O O O O O O O O Hf O O O O Rb Rb Rb Nb O O Rb O Rb O O Rb Nb O O", "tags": "1010011110010111110000110000100011111101010100100001000111101011010101002212212212222111212111222221221121112122122111121111221212211121211112221111111111111111", "positions_angstrom": [[2.999, 5.274, 9.938], [8.64, 5.703, 7.331], [2.308, 9.847, 8.916], [5.654, 4.928, 6.521], [6.681, 10.021, 8.63], [5.93, 0.919, 8.887], [0.641, 4.113, 11.602], [3.32, 5.276, 11.56], [1.706, 4.882, 9.034], [6.353, 4.644, 7.967], [8.553, 8.902, 7.212], [0.838, 2.564, 12.079], [1.719, 0.686, 8.312], [8.183, 0.876, 11.839], [7.827, 6.16, 11.648], [9.193, 10.241, 11.215], [4.608, 0.621, 9.801], [0.233, 0.085, 11.615], [2.967, 1.622, 5.742], [2.766, 3.223, 5.432], [8.082, 9.222, 8.71], [2.188, 3.916, 7.8], [7.855, 7.836, 9.544], [1.305, 1.265, 11.212], [8.873, 7.211, 5.184], [7.969, 4.474, 8.177], [9.904, 9.843, 5.171], [2.728, 4.519, 6.385], [9.664, 4.518, 12.116], [0.227, 0.651, 5.712], [0.451, 7.987, 6.553], [4.494, 1.259, 5.249], [7.339, 3.409, 11.926], [9.09, 10.139, 9.606], [8.347, 4.466, 9.733], [2.638, 8.28, 9.226], [1.294, 1.551, 9.629], [6.156, 8.075, 11.577], [8.563, 2.838, 5.79], [2.83, 1.061, 11.749], [8.208, 5.837, 5.76], [6.83, 1.894, 9.836], [2.876, 1.287, 7.337], [5.577, 1.285, 12.119], [8.455, 3.114, 7.403], [5.592, 3.574, 5.655], [1.754, 5.091, 12.244], [9.53, 8.482, 5.999], [0.432, 0.506, 7.328], [6.58, 5.996, 5.713], [1.726, 0.815, 5.05], [1.671, 7.778, 10.347], [4.114, 5.325, 6.646], [0.811, 6.047, 8.339], [7.326, 1.817, 5.374], [7.636, 7.675, 11.139], [4.19, 9.496, 12.031], [4.31, 0.495, 11.389], [4.555, 8.064, 11.29], [1.43, 6.865, 7.087], [6.955, 1.907, 11.444], [1.761, 5.754, 5.936], [8.246, 4.633, 11.329], [0.655, 4.129, 10.005], [8.563, 4.352, 5.104], [3.832, 6.814, 12.038], [5.712, 1.647, 7.488], [4.232, 8.183, 9.732], [5.797, 2.002, 5.917], [8.691, 8.778, 11.831], [2.737, 7.598, 7.718], [9.898, 2.016, 5.408], [8.311, 3.092, 22.136], [9.785, 10.091, 23.521], [4.571, 4.868, 19.622], [9.787, 3.092, 23.521], [1.948, 8.341, 22.418], [6.908, 8.44, 20.193], [0.581, 4.84, 23.888], [3.061, 6.591, 22.133], [6.92, 3.03, 18.403], [5.782, 6.593, 21.939], [8.64, 1.343, 23.949], [3.389, 4.842, 23.947], [8.309, 6.595, 22.137], [9.551, 10.373, 18.098], [5.587, 3.235, 19.903], [0.441, 10.305, 16.418], [0.58, 8.342, 23.891], [1.06, 8.464, 15.752], [5.781, 10.092, 21.94], [2.713, 1.152, 18.374], [1.656, 4.875, 20.297], [0.454, 6.443, 19.753], [0.534, 3.091, 21.933], [5.829, 1.341, 23.896], [3.063, 3.092, 22.132], [8.64, 8.344, 23.95], [4.535, 3.09, 23.523], [8.602, 8.337, 16.592], [7.198, 1.343, 22.425], [3.388, 1.342, 23.946], [4.444, 1.638, 19.44], [1.836, 2.943, 18.323], [7.2, 4.842, 22.423], [9.688, 4.83, 19.992], [5.519, 10.157, 19.782], [0.27, 10.062, 19.893], [0.532, 10.09, 21.934], [4.473, 7.094, 18.048], [0.532, 6.592, 21.934], [8.641, 4.844, 23.948], [8.161, 8.591, 18.512], [7.196, 8.343, 22.426], [1.95, 4.84, 22.418], [9.664, 1.338, 20.185], [3.07, 8.322, 18.772], [0.479, 3.15, 19.765], [7.025, 4.912, 20.237], [4.532, 10.091, 23.524], [4.114, 9.99, 18.252], [1.706, 1.196, 20.226], [9.474, 3.0, 18.22], [5.595, 6.643, 19.689], [1.949, 1.342, 22.417], [9.785, 6.592, 23.521], [7.242, 6.71, 18.221], [5.829, 4.841, 23.893], [1.645, 6.928, 18.087], [4.532, 6.59, 23.523], [5.784, 3.091, 21.939], [8.248, 1.429, 18.787], [1.565, 9.879, 18.357], [9.83, 6.048, 17.794], [3.387, 8.342, 23.945], [2.072, 0.968, 16.416], [0.58, 1.342, 23.889], [6.572, 7.114, 14.95], [9.818, 0.626, 15.184], [6.897, 1.307, 20.348], [8.256, 4.704, 18.524], [3.06, 10.092, 22.134], [8.309, 10.093, 22.137], [5.828, 8.342, 23.898], [9.567, 6.366, 15.086], [7.523, 9.928, 14.471], [3.979, 7.94, 14.979], [3.679, 4.675, 17.126], [7.889, 6.594, 16.016], [4.423, 8.363, 20.254], [6.968, 10.263, 18.31], [0.748, 7.688, 12.768], [4.216, 4.133, 12.11], [9.738, 3.35, 15.126], [1.692, 5.588, 15.564], [7.711, 4.787, 16.504], [2.978, 2.818, 14.071], [0.57, 6.713, 16.35], [9.702, 8.261, 19.736], [1.676, 8.276, 20.338]]}, "structure_after_r2SCAN": {"cell_angstrom": [10.5, 10.5, 29.0], "elements": "O O O Si O Si Si Si Si O O O Si O O Si O O Si O Si O O Si O Si O Si O Si O O O O O Si O O Si O Si O O O O O O Si O O O O O O O Si O Si Si Si Si O Si O O O O O Si O O O O Hf O Hf Hf O O O O O O O O O Hf Hf O O O Hf O Hf O O O O Hf O Hf O O O Hf O Hf Hf O O O O Hf Hf Hf O Hf Hf O Hf O O O Hf Hf Hf O O O Hf O Hf O O O O O O O O Hf O O O O Rb Rb Rb Nb O O Rb O Rb O O Rb Nb O O", "tags": "1010011110010111110000110000100011111101010100100001000111101011010101002212212212222111212111222221221121112122122111121111221212211121211112221111111111111111", "positions_angstrom": [[3.034, 5.266, 9.916], [8.64, 5.703, 7.331], [2.31, 9.847, 8.909], [5.654, 4.928, 6.521], [6.681, 10.021, 8.63], [5.947, 0.928, 8.884], [0.685, 4.148, 11.608], [3.37, 5.317, 11.532], [1.723, 4.891, 9.031], [6.353, 4.644, 7.967], [8.553, 8.902, 7.212], [0.88, 2.602, 12.091], [1.719, 0.686, 8.312], [8.191, 0.861, 11.847], [7.828, 6.156, 11.648], [9.208, 10.239, 11.205], [4.611, 0.656, 9.778], [0.239, 0.119, 11.62], [2.967, 1.622, 5.742], [2.766, 3.223, 5.432], [8.082, 9.222, 8.71], [2.188, 3.916, 7.8], [7.874, 7.839, 9.55], [1.322, 1.3, 11.222], [8.873, 7.211, 5.184], [7.969, 4.474, 8.177], [9.904, 9.843, 5.171], [2.728, 4.519, 6.385], [9.708, 4.556, 12.115], [0.227, 0.651, 5.712], [0.451, 7.987, 6.553], [4.494, 1.259, 5.249], [7.387, 3.405, 11.927], [9.097, 10.144, 9.598], [8.366, 4.466, 9.729], [2.676, 8.291, 9.207], [1.304, 1.554, 9.631], [6.193, 8.09, 11.58], [8.563, 2.838, 5.79], [2.849, 1.083, 11.742], [8.208, 5.837, 5.76], [6.862, 1.89, 9.83], [2.876, 1.287, 7.337], [5.578, 1.332, 12.097], [8.455, 3.114, 7.403], [5.592, 3.574, 5.655], [1.824, 5.108, 12.236], [9.53, 8.482, 5.999], [0.432, 0.506, 7.328], [6.58, 5.996, 5.713], [1.726, 0.815, 5.05], [1.743, 7.77, 10.34], [4.114, 5.325, 6.646], [0.811, 6.047, 8.339], [7.326, 1.817, 5.374], [7.684, 7.679, 11.151], [4.216, 9.519, 11.969], [4.325, 0.526, 11.363], [4.602, 8.104, 11.225], [1.43, 6.865, 7.087], [6.981, 1.912, 11.437], [1.761, 5.754, 5.936], [8.284, 4.639, 11.328], [0.687, 4.141, 10.012], [8.563, 4.352, 5.104], [3.876, 6.86, 11.974], [5.712, 1.647, 7.488], [4.286, 8.214, 9.667], [5.797, 2.002, 5.917], [8.752, 8.772, 11.828], [2.737, 7.598, 7.718], [9.898, 2.016, 5.408], [9.514, 3.212, 22.145], [10.988, 10.211, 23.529], [5.764, 4.979, 19.662], [10.99, 3.211, 23.529], [3.151, 8.461, 22.426], [8.107, 8.574, 20.207], [1.784, 4.959, 23.897], [4.264, 6.711, 22.142], [8.115, 3.135, 18.417], [6.985, 6.713, 21.948], [9.843, 1.462, 23.958], [4.592, 4.961, 23.956], [9.512, 6.714, 22.146], [10.743, 10.474, 18.129], [6.782, 3.346, 19.915], [1.616, 10.409, 16.434], [1.783, 8.462, 23.9], [2.159, 8.569, 15.718], [6.984, 10.211, 21.948], [3.902, 1.259, 18.377], [2.849, 4.998, 20.29], [1.648, 6.563, 19.763], [1.737, 3.21, 21.941], [7.032, 1.46, 23.905], [4.266, 3.211, 22.141], [9.843, 8.463, 23.958], [5.738, 3.21, 23.532], [9.761, 8.456, 16.606], [8.401, 1.462, 22.433], [4.59, 1.462, 23.955], [5.641, 1.769, 19.421], [2.992, 3.036, 18.338], [8.403, 4.962, 22.432], [10.876, 4.956, 20.001], [6.719, 10.272, 19.789], [1.484, 10.17, 19.906], [1.735, 10.21, 21.942], [5.651, 7.171, 18.063], [1.735, 6.712, 21.943], [9.844, 4.964, 23.957], [9.36, 8.705, 18.545], [8.399, 8.462, 22.435], [3.153, 4.959, 22.426], [10.867, 1.458, 20.2], [4.275, 8.432, 18.758], [1.656, 3.273, 19.78], [8.219, 5.032, 20.245], [5.735, 10.21, 23.532], [5.312, 10.105, 18.27], [2.919, 1.289, 20.234], [10.654, 3.126, 18.234], [6.776, 6.751, 19.701], [3.152, 1.461, 22.425], [10.988, 6.712, 23.529], [8.411, 6.844, 18.239], [7.032, 4.96, 23.902], [2.799, 7.068, 18.066], [5.736, 6.71, 23.532], [6.987, 3.21, 21.947], [9.45, 1.543, 18.811], [2.752, 9.987, 18.346], [10.983, 6.176, 17.811], [4.59, 8.461, 23.954], [3.243, 1.068, 16.424], [1.783, 1.462, 23.897], [7.706, 7.245, 14.951], [10.952, 0.759, 15.246], [8.093, 1.418, 20.357], [9.43, 4.818, 18.542], [4.263, 10.211, 22.142], [9.512, 10.212, 22.145], [7.031, 8.461, 23.907], [10.664, 6.459, 15.118], [8.457, 10.214, 14.872], [5.006, 7.45, 14.601], [4.73, 4.784, 17.208], [8.996, 6.724, 16.053], [5.62, 8.471, 20.252], [8.162, 10.378, 18.309], [1.089, 7.968, 12.817], [4.355, 4.256, 12.091], [10.724, 3.495, 15.133], [2.78, 5.672, 15.563], [8.82, 4.914, 16.532], [3.491, 2.763, 14.063], [1.691, 6.828, 16.349], [10.901, 8.373, 19.762], [2.887, 8.398, 20.337]]}, "run_times": ["melt and quench of 2 cells with the learned potential PET-MAD, 64 runs (160 atoms): 2,134 to 6,205 s each on 4 vCPUs (AMD EPYC, Intel Xeon).", "r²SCAN relaxation, 126 runs (160 atoms): 122 to 906 s each on 16 vCPUs (AMD EPYC, Intel Xeon).", "HSE06 single point, 4 runs (160 atoms): 405 to 897 s each on 16 vCPUs (AMD EPYC, Intel Xeon)."]}